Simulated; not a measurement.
{"formula": "VPd6Cu5", "space_group": "Cmmm", "property": "magnetic moments under pressure", "method": {"name": "r²SCAN, from cells of slightly less and more volume with the shape and atoms relaxed, at 0 K", "program": "dft", "known_error": "In our tests of r²SCAN on three strongly magnetic metals, the net moment's fall with pressure was within 12% of the measured one in two of them, but three times too small in YFe₂, and in 29 crystals whose d ln m/d ln V was 1 or more, another meta-GGA found no magnetic order in half, and typically differed by a factor of two in the rest."}, "notes": ["The remaining notes are on the crystal's structure and ground state.", "r²SCAN can give a metal moments that are too large, or that the real one lacks, and can choose the wrong order."], "structure": {"cell": {"a": 3.985, "b": 11.954, "c": 6.762}, "sites": [["V", "2a", 0, 0, 0], ["Pd", "4l", 0, 0.5, 0.2472], ["Pd", "8n", 0, 0.1663, 0.2506], ["Cu", "2d", 0, 0, 0.5], ["Cu", "4i", 0, 0.332, 0], ["Cu", "4j", 0, 0.3349, 0.5]], "relaxed_in": "r²SCAN", "starting_structure": "a calculated one from the Alexandria database"}, "values": {"log_moment_slope_with_log_volume": 2.58, "hydrostatic_bulk_modulus_GPa": 171}, "ground_state": {"method": "r²SCAN", "program": "dft", "energy_above_hull_meV_per_atom": 0, "magnetic_order": "antiferromagnetic"}, "notes_on_the_results": {"notes": ["With 2% less and more volume (steps of 0.02 in ln V), and the shape and atoms relaxed, in the same magnetic order, the pressure changes by +3.59 and −3.24 GPa, which is a bulk modulus of 171 GPa. Each 1% of volume changes a by 0.34%, b by 0.35% and c by 0.30%.", "The integral of the spin density's size, which is 0.16 μB per atom, changes by −5.37% when squeezed and by +4.94% when stretched, so d ln m/d ln V is 2.58."]}, "run_times": {"this_property": ["r²SCAN relaxation in a fixed cell, 9 runs (24 atoms, 270 k-points, spin-polarised): from 83 s (1 step) to 5.2 min (3 steps) on 16 vCPUs, summing to 30 min."]}}